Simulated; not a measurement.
{"formula": "Fe2AsSe3", "space_group": "Pm", "property": "orbital make-up of the electronic states", "method": {"name": "r²SCAN, with Löwdin's projections of the states", "program": "our DFT code", "known_error": "In our tests on 61 crystals, our DFT code and VASP agreed within 0.05 eV on a centre and 1 point on a share nine times in ten, but another choice of orbitals often changes a share by 10 to 60% of itself, and typically moves a centre by 0.1 eV, or by 0.3 for an early metal's d and 0.7 for a metal's p."}, "notes": ["Our DFT code projects the states on free atoms' orbitals, made orthogonal by Löwdin's method, and our own script averages over energy, so counts and shares are approximate.", "A shell's centre is the mean energy of the middle 80% of its filled states, over all its element's atoms, and its marks are the means around their 10% and 90% points. Its count includes its share of the bonds, so a formally empty shell has one too.", "Energies are from the Fermi level, and states are counted down to −12 eV, or −17 for As 4s, As 4p and Se 4p. A shell may have gaps between its marks, so its centre is a mean and needn't be a level. Weight in a distant band can pull a mark far out, and the centre too.", "Densities of states are of both spins, and are converged to about 5%, except beside narrow peaks and in dips. Those at the Fermi level are averaged over about 0.1 eV, so beside a steep edge they take in its tail.", "The rest of the states lies in shells that aren't named, such as most elements' outer s, or in no orbital, as between the atoms. Most metals' empty p shells aren't projected on, so their neighbours' counts and shares take in part of that weight.", "These states are calculated without spin–orbit coupling, which would split Se 4p.", "The remaining notes are on the crystal's structure and ground state.", "Without a U, r²SCAN can turn an insulating sulfide or selenide with moments into a metal, as r²SCAN did GaV₄S₈ in our tests, though most such metals had no gap in HSE06 either.", "r²SCAN can give a metal moments that are too large, or that the real one lacks, and can choose the wrong order."], "structure": {"cell": {"a": 4.858, "b": 3.498, "c": 5.814, "beta": 90.81}, "sites": [["Fe", "1a", 0, 0, 0], ["Fe", "1b", 0.5007, 0.5, 0.4993], ["As", "1a", 0.7958, 0, 0.3611], ["Se", "1a", 0.1937, 0, 0.6286], ["Se", "1b", 0.2874, 0.5, 0.1302], ["Se", "1b", 0.7105, 0.5, 0.8691]], "relaxed_in": "r²SCAN", "starting_structure": "a calculated one from the Open Quantum Materials Database"}, "values": {"filled_shells": {"Fe 3d": {"electrons_per_atom": 6.9, "centre_eV": -1.78, "lower_mark_eV": -4.2, "upper_mark_eV": -0.6}, "As 4s": {"electrons_per_atom": 1.7, "centre_eV": -11.11, "lower_mark_eV": -13.5, "upper_mark_eV": -7.2}, "As 4p": {"electrons_per_atom": 3.4, "centre_eV": -3.65, "lower_mark_eV": -7.7, "upper_mark_eV": -1.4}, "Se 4p": {"electrons_per_atom": 4.3, "centre_eV": -4.29, "lower_mark_eV": -7.0, "upper_mark_eV": -1.7}}, "states_at_the_fermi_level_per_eV_per_atom": 0.064, "mean_states_per_eV_per_atom_in_ranges_from_the_fermi_level": {"−1.5 to 0 eV": 0.95, "−0.3 to 0 eV": 0.22, "0 to 0.3 eV": 0.056, "0 to 1.5 eV": 0.46}, "shares_at_the_fermi_level_percent": {"Fe 3d": 49, "Se 4p": 36, "As 4p": 11, "the rest": 4}, "states_at_the_fermi_level_per_eV_per_atom_of_its_element": {"Fe 3d": 0.093, "As 4s": 0.001, "As 4p": 0.042, "Se 4p": 0.045}}, "ground_state": {"method": "r²SCAN", "program": "our DFT code", "energy_above_hull_meV_per_atom": 85, "magnetic_order": "antiferromagnetic"}, "notes_on_the_results": {"notes": ["Within 1.5 eV of the Fermi level the density of states, per eV and atom and averaged over about 0.1 eV, is highest (1.46) at −0.90 eV. It stays above half of that from −1.98 to −0.48 eV, which reaches beyond those 1.5 eV. Within 1.5 eV of the Fermi level it is lowest (0.045) at +0.10 eV."]}, "run_times": {"this_property": ["Our DFT code, r²SCAN single point with density of states (12 atoms, 210 k-points, 1,596-point k-mesh for the density of states, spin-polarised): 2.0 min on 16 vCPUs (AMD EPYC)."]}}